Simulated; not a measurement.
{"formula": "La4Ge3", "space_group": "I-43d", "property": "relaxed structure and formation energy", "method": {"name": "r²SCAN", "program": "dft", "known_error": "On alloys and other crystals with few anions or none in our tests, it missed measured formation enthalpies by 0.05 eV per atom and volumes by 1.5% on average."}, "notes": ["A learned potential took the relaxation's first steps, and DFT finished it. No distortion of lower symmetry was looked for, except any that an order of spins or orbitals brings, so the crystal may be unstable against one.", "The hull is built from a list of measured and predicted phases of these elements, in the same method. Most of those were relaxed by a learned potential and then loosely by DFT, which in a few left the potential's cell as it was.", "The formation energy is relative to double hcp La and diamond Ge.", "Our list of phases has no other structure of this formula, so none was compared."], "caution": "Some of these results are doubtful; see the notes after them.", "structure": {"cell": {"a": 9.393}, "sites": [["La", "16c", 0.0658, 0.0658, 0.0658], ["Ge", "12a", 0.375, 0, 0.25]], "relaxed_in": "r²SCAN", "before_relaxation": {"source": "a calculated one from the Open Quantum Materials Database", "space_group": "I-43d", "cell": {"a": 9.399}, "sites": [["La", "16c", 0.065, 0.065, 0.065], ["Ge", "12a", 0.375, 0, 0.25]]}}, "values": {"formation_energy_eV_per_atom": -0.974, "energy_above_hull_meV_per_atom": 0, "cohesive_energy_eV_per_atom": 4.88, "band_gap_eV": 0.0, "states_at_fermi_level_per_eV_per_atom": 0.03, "unenhanced_sommerfeld_coefficient_mJ_per_K2_per_mol_of_atoms": 0.06, "density_g_per_cm3": 6.2, "volume_Å3_per_atom": 29.6, "magnetic_order": "none", "dimensions_of_bonding": 3, "is_polar": false, "nearest_neighbours_Å": {"La–Ge": 3.08}, "neighbours": {"La": "6 Ge (3 at 3.08 and 3 at 3.44 Å) and 3 La at 3.68 Å", "Ge": "8 La (4 at 3.08 and 4 at 3.44 Å)"}, "lowest_mixture_of_other_formulas": [{"formula": "La5Ge4", "space_group": "Pnma", "share_of_atoms": 0.89, "formation_energy_eV_per_atom": -0.953}, {"formula": "La7Ge3", "space_group": "P6_3mc", "share_of_atoms": 0.11, "formation_energy_eV_per_atom": -0.679, "structure_is_from": "Alexandria"}], "energy_above_that_mixture_meV_per_atom": -51}, "notes_on_the_results": {"notes": ["The states at the Fermi level are averaged over about 0.1 eV. Its bands overlap so little that this average may be what gives it most of them, so they and the Sommerfeld coefficient are only rough.", "The relaxed crystal is itself among the listed phases, one built by analogy with a form of Pr₄Ge₃.", "No lower state came from starting with parallel spins.", "It has no gap, as the valence and conduction bands overlap, by at least 0.18 eV.", "Its bands, in r²SCAN, touch or overlap only slightly, and that functional can close a real gap."]}, "run_times": {"relaxation_and_ground_state": ["The learned potential PET-MAD, first guess at the structure, which DFT may not use (14 atoms): 18 s on 4 vCPUs (Intel Xeon).", "r²SCAN single point, 5 runs (14 atoms): from 15 s (5×5×5 k-mesh, light settings) to 72 s (5×5×5 k-mesh, spin-polarised, light settings) on 4 vCPUs, summing to 4.1 min.", "r²SCAN relaxation (14 atoms, 5×5×5 k-mesh, 5 steps): 46 s on 4 vCPUs (AMD EPYC 9R45).", "r²SCAN single point with band energies, 4 runs (14 atoms, 5×5×5 k-mesh): from 28 s (bands at 29 k-points) to 97 s (bands at 97 k-points) on 4 vCPUs, summing to 3.3 min.", "Together these used 34 vCPU-minutes."]}}